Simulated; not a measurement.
{"formula": "Rh6IrPd", "space_group": "P4/mmm", "property": "orbital make-up of the electronic states", "method": {"name": "r²SCAN, with Löwdin's projections of the states", "program": "our DFT code", "known_error": "In our tests on 61 crystals, our DFT code and VASP agreed within 0.05 eV on a centre and 1 point on a share nine times in ten, but another choice of orbitals often changes a share by 10 to 60% of itself, and typically moves a centre by 0.1 eV, or by 0.3 for an early metal's d and 0.7 for a metal's p."}, "notes": ["Our DFT code projects the states on free atoms' orbitals, made orthogonal by Löwdin's method, and our own script averages over energy, so counts and shares are approximate.", "A shell's centre is the mean energy of the middle 80% of its filled states, over all its element's atoms, and its marks are the means around their 10% and 90% points. Its count includes its share of the bonds, so a formally empty shell has one too.", "Energies are from the Fermi level, and states are counted down to −12 eV. A shell may have gaps between its marks, so its centre is a mean and needn't be a level. Weight in a distant band can pull a mark far out, and the centre too.", "Densities of states are of both spins, and are converged to about 5%, except beside narrow peaks and in dips. Those at the Fermi level are averaged over about 0.1 eV, so beside a steep edge they take in its tail.", "The rest of the states lies in shells that aren't named, such as most elements' outer s, or in no orbital, as between the atoms. Most metals' empty p shells aren't projected on, so their neighbours' counts and shares take in part of that weight.", "These states are calculated without spin–orbit coupling, which would split Ir 5d."], "values": {"filled_shells": {"Rh 4d": {"electrons_per_atom": 8.1, "centre_eV": -3.05, "lower_mark_eV": -5.6, "upper_mark_eV": -0.7}, "Ir 5d": {"electrons_per_atom": 7.7, "centre_eV": -3.81, "lower_mark_eV": -6.0, "upper_mark_eV": -0.9}, "Pd 4d": {"electrons_per_atom": 9.1, "centre_eV": -3.45, "lower_mark_eV": -5.4, "upper_mark_eV": -1.0}}, "states_at_the_fermi_level_per_eV_per_atom": 1.12, "mean_states_per_eV_per_atom_in_ranges_from_the_fermi_level": {"−1.5 to 0 eV": 1.26, "−0.3 to 0 eV": 1.15, "0 to 0.3 eV": 1.22, "0 to 1.5 eV": 1.0}, "shares_at_the_fermi_level_percent": {"Rh 4d": 76, "Ir 5d": 10, "Pd 4d": 9, "the rest": 5}, "states_at_the_fermi_level_per_eV_per_atom_of_its_element": {"Rh 4d": 1.14, "Ir 5d": 0.9, "Pd 4d": 0.77}}, "structure": {"cell": {"a": 3.816, "c": 7.644}, "sites": [["Rh", "1a", 0, 0, 0], ["Rh", "1b", 0, 0, 0.5], ["Rh", "4i", 0, 0.5, 0.2449], ["Ir", "1c", 0.5, 0.5, 0], ["Pd", "1d", 0.5, 0.5, 0.5]], "relaxed_in": "r²SCAN", "starting_structure": "a calculated one from the Alexandria database"}, "ground_state": {"method": "r²SCAN", "program": "our DFT code", "energy_above_hull_meV_per_atom": 31, "magnetic_order": "none"}, "notes_on_the_results": {"notes": ["Within 1.5 eV of the Fermi level the density of states, per eV and atom and averaged over about 0.1 eV, is highest (1.81) at +0.45 eV. Within 1.5 eV of the Fermi level it is lowest (0.24) at the upper end of that range."]}, "run_times": {"this_property": ["Our DFT code, r²SCAN single point with density of states (8 atoms, 405 k-points, 2,601-point k-mesh for the density of states): 44 s on 4 vCPUs (AMD EPYC)."]}}